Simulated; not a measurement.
{"formula": "Sr2Ag(AsO4)2", "space_group": "C2/m", "property": "surface energy and band edges", "of": {"face": "(0 0 1)", "termination": "O, with O at 0.39 Å and Sr at 0.75 Å beneath it as cut"}, "method": {"name": "r²SCAN on a slab, with HSE06 for the band edges that are marked so", "program": "dft", "known_error": "Magnets with a gap are untested, and on ten faces of other crystals ionisation energies were on average 0.8 eV too low in r²SCAN and 0.4 eV off in HSE06, and up to 1.7 and 1.1 too low."}, "notes": ["The slab was started in the crystal's magnetic order, and no other was tried at the face.", "The moments are sizes, for each element's outermost atoms, however deep those lie. Each is within a sphere whose radius is about 0.4 of its atom's shortest bond, so a change in that bond at the face changes the value by that alone.", "The cut breaks 12.3 Sr–O (2.54 to 2.92 Å) bonds per nm², for the two new faces together.", "The slab's atoms weren't shaken in DFT, so any distortion that orders the orbitals at the face may have been missed. In our tests with a U on six faces whose ions have a choice of orbitals, shaking lowered two surface energies, by 12 and 23%.", "The slab is bare and stoichiometric. A learned potential (PET-OMat) chose its cut and starting positions, from which r²SCAN relaxed it, with its middle held. A reconstruction may have been missed.", "The remaining notes are on the crystal's structure and ground state.", "r²SCAN can choose the wrong magnetic order, or give one to a crystal that really has none."], "caution": "The crystal's structure or ground state is in some doubt; see the notes after the results.", "values": {"surface_energy_J_per_m2": 0.4, "ionisation_energy_eV": 6.12, "electron_affinity_eV": 5.3, "ionisation_energy_hse06_eV": 7.11, "electron_affinity_hse06_eV": 4.89, "gap_at_face_eV": 0.82, "tensile_surface_stress_averaged_over_directions_N_per_m": 0.6, "outer_atoms_move_out_from_slab_middle_A": {"O": -0.06}, "moment_within_spheres_of_topmost_atoms_μB": {"Ag": 0.45}, "their_moment_within_spheres_in_the_crystal_μB": {"Ag": 0.45}}, "structure": {"cell": {"a": 12.043, "b": 5.409, "c": 6.699, "beta": 108.06}, "sites": [["Ag", "2a", 0, 0, 0], ["Sr", "4i", 0.3319, 0, 0.2792], ["As", "4i", 0.3494, 0, 0.7798], ["O", "4i", 0.216, 0, 0.6024], ["O", "4i", 0.4536, 0, 0.6644], ["O", "8j", 0.142, 0.2522, 0.0565]], "relaxed_in": "r²SCAN", "starting_structure": "a calculated one, made by putting other elements into a structure from the Materials Project or the Crystallography Open Database and relaxing it with the learned potential PET-OMat", "slab": {"atoms": 78, "thickness_A": 19.1, "surface_cell": {"a": 6.6, "b": 10.11, "gamma": 102.4}}}, "ground_state": {"method": "r²SCAN", "program": "dft", "energy_above_hull_meV_per_atom": 21, "magnetic_order": "antiferromagnetic"}, "notes_on_the_results": {"notes": ["The remaining notes are on the crystal's structure and ground state.", "Without a U, the gap in r²SCAN of a compound with moments on an open d shell can be several times too narrow."]}, "run_times": {"this_property": ["The learned potential PET-OMat, first guess at the structure, which DFT may not use (26 atoms): 9 s on 4 vCPUs (AMD EPYC).", "The learned potential PET-OMat, screening and relaxations of candidate slabs, 6 runs: from 7 s (at most 96 atoms) to 5.9 min (at most 200 atoms, 1 face) on 16 vCPUs, summing to 21 min.", "r²SCAN relaxation in a fixed cell, 8 runs (spin-polarised, cell with vacuum): from 2.1 min (52 atoms, 12 k-points, 6 steps) to 6.2 min (156 atoms, 6 k-points, 5 steps) on 16 vCPUs, summing to 34 min.", "r²SCAN single point, 13 runs: from 17 s (26 atoms, 117 k-points) to 5.5 min (156 atoms, 9 k-points, spin-polarised, cell with vacuum) on 16 vCPUs, summing to 22 min.", "r²SCAN single point with band energies, 5 runs (spin-polarised): from 9 s (26 atoms, 18 k-points, bands at 1 k-point) to 11 min (156 atoms, 9 k-points, bands at 14 k-points, cell with vacuum) on 16 vCPUs (AMD EPYC), summing to 23 min.", "HSE06 single point with band energies (26 atoms, 18 k-points, bands at 4 k-points, spin-polarised): 62 s on 16 vCPUs (AMD EPYC).", "HSE06 single point, 3 runs (cell with vacuum): from 4.4 min (52 atoms, 6 k-points, spin-polarised) to 12 min (104 atoms, 4 k-points, spin-polarised) on 16 vCPUs (AMD EPYC), summing to 25 min.", "Together these used 34 vCPU-hours.", "These runs were for 3 cuts of its faces together."]}}